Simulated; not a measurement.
{"series": "Guests making the same hops into vacancies of amorphous W₆₄B₂₀N₁₆, in which only the guest changes", "guest": "Mo", "host": "amorphous W₆₄B₂₀N₁₆", "what": "One Mo atom on a site of W, hopping into a vacancy of that site's element beside it. A real glass needn't diffuse by vacancies, which can close up, above all when it's warm.", "method": "Plane-wave PAW DFT in our DFT code, in neutral cells at the host's own lattice, with a Gaussian smearing of 0.1 eV and no vibrational terms. r²SCAN relaxed the atoms to about 0.025 eV/Å, and ran climbing-image elastic bands to 0.06, at the one k-point (¼, ¼, ¼) and without the program's default test that a top has only one unstable direction. Its energies are single points with a search for lower electronic states, on a shifted 2×2×2 mesh, with a smooth cutoff centred on 510 eV, and are extrapolated to no smearing. PBEsol and RPBE have the same structures, scaled to the host's volume in that functional, with no relaxation or search of their own, so a very low barrier can come out negative. They start from r²SCAN's state, or for a foreign guest from V to Ni afresh, with a moment on it.", "search": "The learned potential PET-MAD-S 1.6 tried 24 random vacancies, each with up to three of its nearest like atoms. 24 stayed open at both ends of a hop with a barrier, and each took its easiest such hop. r²SCAN ran 12 of them for the host's own atom, and these are among those that it confirmed. So they aren't a fair sample of all its sites, and probably favour that atom over a guest. A guest starts from that atom's band. The potential also relaxed three bowed paths for it, and r²SCAN ran the lowest that went another way, if that was about as low. Other neighbours' hops, and the vacancy's way back round the guest, weren't tried.", "definitions": "The substitution energy is that of exchanging a host atom for the guest, with both elements as reservoirs. It and the binding count from any lower state to which the host relaxed once its atom was put back (host_settled_by_eV). A vacancy's formation energy is against its own element too. The binding is positive where the guest makes the vacancy cheaper to form. The barrier is the path's top over its start. The activation over the host's own atom is the guest's barrier, less that atom's on the same hop and less the binding. An element's reference is its crystal, relaxed in each functional: body-centred cubic Mo; body-centred cubic W. A rate is (kT/h) exp(−barrier/kT), with that prefactor assumed, for a guest that is already at the start. It ignores the hop back, and so is no rate of diffusion. Neighbours lie within 0.45 Å of the sum of the two covalent radii. Charges and volumes are Bader's, and are null where the program warned of unstable basins at or beside the guest, and for Be, whose charges proved erratic. Moments are Hirshfeld's, and in a host that is otherwise no magnet a small one on the cell alone may be an artefact. atoms_near lists those within 3.6 Å of the guest, by their x, y and z from it in Å. band is at the one k-point, and gives each image's distance of the guest from its start in Å, and its energy in eV. Of the other bands, an unfinished one was usually stopped as too high, so its top is no saddle, and one to no well ends under 0.05 eV below its top. band's_warnings are the program's own codes. estimated_change_at_a_relaxed_volume_eV comes from the pressures and the bulk modulus, and isn't included in any value.", "lab_check": "This sort of host hasn't been checked. In metallic glasses, changes between guests in the main method's mean activation over the host's own atom missed those in measured activation energies of diffusion by 105% of their size.", "known_errors": "Sites differ, and one guest's barriers in one host scatter by a median 60% of their mean. A missed path leaves a barrier too high. Twice as many bowed paths from another seed moved 48 barriers by a mean of 0.000 eV (0.0% of their mean size). Going from the one k-point to the mesh moved 1309 barriers of voids and vacancies by a mean of 0.05 eV (5% of their mean size), and a 3×3×3 mesh then moved 16 voids' barriers by a mean of 0.02 eV (1% of their mean size). VASP's r²SCAN, on the same structures, differed from 23 barriers by a mean of 0.005 eV (0.5% of their mean size). The test of a top's order left 13 voids' barriers unchanged, 12 of them in metallic glasses. Three more, in trial cells of nitrides, gave no comparison, as the repeat found a lower start. No larger cell was tried.", "the_host": {"cells": "3 periodic cells with no surface, chosen from four or five for a low energy and no strong Bragg peak, though so small a cell can be partly ordered or demixed. Learned potentials quenched them from the melt (NEP89, under 1 GPa, at about 10 and 200 K/ps; PET-MAD-S 1.6 at about 400 K/ps), with springs to keep hot anions from pairing. The learned PET-MAD-S 1.6 annealed each briefly and kept whichever of 630 or more local disturbances, swaps of unlike atoms among them, lowered it, and r²SCAN relaxed it to about zero stress. Such a glass can still settle further, and a deposited film can be more porous, less pure or crystalline.", "atoms_in_a_cell": {"B": 22, "N": 18, "W": 70}, "in_r²SCAN_without_spin": {"density_g_cm3": 16.06, "one_cell's_rough_bulk_modulus_GPa": 290, "states_at_the_Fermi_level_per_eV_and_atom": 0.43, "mean_Bader_charges_e": {"B": -0.95, "N": -1.54, "W": 0.7}}}, "over_the_hops": {"on_W_sites": {"substitution_energy_eV": {"count": 4, "mean": {"r²SCAN": -0.24, "PBEsol": -0.22, "RPBE": -0.23}, "r²SCAN's_range": [-0.31, -0.18], "r²SCAN's_standard_error": 0.03, "methods'_agreement_beyond_0.05_eV": {"on_each_member's_sign": {"agree": 4, "disagree": 0}, "on_each_pair's_order": {"agree": 2, "disagree": 0, "too_close_to_tell": 4}}}, "binding_to_the_vacancy_eV": {"count": 4, "mean": {"r²SCAN": 0.03, "PBEsol": 0.01, "RPBE": 0.02}, "r²SCAN's_range": [-0.02, 0.07], "r²SCAN's_standard_error": 0.02, "methods'_agreement_beyond_0.05_eV": {"on_each_member's_sign": {"agree": 0, "disagree": 0, "too_close_to_tell": 4}, "on_each_pair's_order": {"agree": 2, "disagree": 0, "too_close_to_tell": 4}}}, "barrier_eV": {"count": 4, "mean": {"r²SCAN": 0.74, "PBEsol": 0.64, "RPBE": 0.63}, "r²SCAN's_range": [0.44, 1.08], "r²SCAN's_standard_error": 0.13, "methods'_agreement_beyond_0.05_eV": {"on_each_member's_sign": {"agree": 4, "disagree": 0}, "on_each_pair's_order": {"agree": 5, "disagree": 0, "too_close_to_tell": 1}}}, "activation_over_the_host's_own_atom_eV": {"count": 4, "mean": {"r²SCAN": -0.17, "PBEsol": -0.11, "RPBE": -0.15}, "r²SCAN's_range": [-0.35, -0.09], "r²SCAN's_standard_error": 0.06, "methods'_agreement_beyond_0.05_eV": {"on_each_member's_sign": {"agree": 4, "disagree": 0}, "on_each_pair's_order": {"agree": 3, "disagree": 0, "too_close_to_tell": 3}}}}}, "hops": [{"hop": 1, "cell": 2, "between_sites_of": "W", "barrier_eV": {"r²SCAN": 0.73, "PBEsol": 0.56, "RPBE": 0.53}, "end_over_start_eV": {"r²SCAN": -0.25, "PBEsol": -0.31, "RPBE": -0.34}, "substitution_energy_eV": {"r²SCAN": -0.31, "PBEsol": -0.28, "RPBE": -0.28}, "binding_to_the_vacancy_eV": {"r²SCAN": 0.07, "PBEsol": 0.04, "RPBE": 0.06}, "activation_over_the_host's_own_atom_eV": {"r²SCAN": -0.35, "PBEsol": -0.19, "RPBE": -0.31}, "barrier_of_the_host's_own_atom_eV": {"r²SCAN": 1.01, "PBEsol": 0.71, "RPBE": 0.78}, "vacancy's_formation_energy_with_no_guest_eV": {"r²SCAN": 1.49, "PBEsol": 1.82, "RPBE": 1.51}, "log10_of_the_hop's_rate_per_s": {"100 °C": {"r²SCAN": 3.0, "PBEsol": 5.4, "RPBE": 5.7, "spread": 2.7}, "400 °C": {"r²SCAN": 7.7, "PBEsol": 9.0, "RPBE": 9.2, "spread": 1.5}}, "in_r²SCAN": {"with_no_vacancy": {"distance_from_the_site_Å": 0.1, "neighbours": {"B": {"count": 2, "shortest_Å": 2.24, "mean_Å": 2.3}, "N": {"count": 1, "shortest_Å": 2.02, "mean_Å": 2.02}, "W": {"count": 10, "shortest_Å": 2.6, "mean_Å": 2.99}}, "charge_e": 0.71, "volume_Å³": 13.6, "moment_μB": 0.0}, "at_the_start": {"neighbours": {"B": {"count": 2, "shortest_Å": 2.23, "mean_Å": 2.28}, "N": {"count": 2, "shortest_Å": 2.16, "mean_Å": 2.21}, "W": {"count": 8, "shortest_Å": 2.71, "mean_Å": 2.91}}, "charge_e": 0.87, "volume_Å³": 13.9, "moment_μB": 0.0, "atoms_near": "N -0.71 -0.71 -1.91; B -0.13 2.17 -0.48; N 2.04 -0.85 -0.44; B -1.67 0.09 1.62; W 1.32 -0.41 -2.33; W -0.48 2.18 1.67; N 0.48 -2.77 0.23; W -1.22 -2.27 1.34; W -0.77 1.40 -2.44; W 1.79 -1.78 1.49; W -2.35 -1.49 -0.96; W 0.19 -0.09 3.04; W -2.50 1.78 0.11; B 2.46 0.09 2.46; B 2.70 2.04 -1.02"}, "at_the_top": {"neighbours": {"B": {"count": 3, "shortest_Å": 2.15, "mean_Å": 2.47}, "N": {"count": 1, "shortest_Å": 2.21, "mean_Å": 2.21}, "W": {"count": 10, "shortest_Å": 2.62, "mean_Å": 3.12}}, "charge_e": 0.8, "volume_Å³": 14.8, "moment_μB": 0.0, "atoms_near": "B -0.80 1.88 -0.69; N 1.61 -1.37 -0.63; B -2.08 -0.32 1.35; W -1.06 1.84 1.53; W 0.75 -0.85 -2.47; B 1.98 1.46 -1.26; B 1.98 -0.37 2.14; W 1.31 -2.29 1.32; W -0.31 -0.53 2.89; N -1.46 -1.20 -2.35; W -1.32 0.95 -2.60; N 0.02 -3.26 0.03; W 1.04 3.10 0.03; W -1.66 -2.66 1.11; W -3.02 1.42 -0.09; W 1.28 1.90 2.53; B -0.35 2.91 -1.95; W 3.27 -0.30 -1.28"}, "moving_most_across_the_top": "the guest", "at_the_end": {"neighbours": {"B": {"count": 3, "shortest_Å": 2.29, "mean_Å": 2.34}, "N": {"count": 1, "shortest_Å": 2.09, "mean_Å": 2.09}, "W": {"count": 9, "shortest_Å": 2.72, "mean_Å": 2.94}}, "charge_e": 0.77, "volume_Å³": 14.0, "moment_μB": 0.0}, "jump_Å": 1.73, "neighbours_left_behind": 6, "other_atoms_that_moved_over_1_Å": [], "band": [[0.0, 0.0], [0.1, 0.17], [0.7, 0.8], [1.3, -0.03], [1.6, -0.43], [1.7, -0.38], [1.7, -0.37]], "band's_warnings": ["neb_end_point"], "moved_with_spin": false, "rise_in_the_cell's_pressure_from_start_to_top_GPa": -0.05, "estimated_change_at_a_relaxed_volume_eV": {"barrier": 0.0}}}, {"hop": 2, "cell": 2, "between_sites_of": "W", "barrier_eV": {"r²SCAN": 1.08, "PBEsol": 0.95, "RPBE": 0.95}, "end_over_start_eV": {"r²SCAN": 0.03, "PBEsol": 0.01, "RPBE": -0.01}, "substitution_energy_eV": {"r²SCAN": -0.23, "PBEsol": -0.21, "RPBE": -0.22}, "binding_to_the_vacancy_eV": {"r²SCAN": 0.04, "PBEsol": 0.03, "RPBE": 0.03}, "activation_over_the_host's_own_atom_eV": {"r²SCAN": -0.14, "PBEsol": -0.09, "RPBE": -0.12}, "barrier_of_the_host's_own_atom_eV": {"r²SCAN": 1.18, "PBEsol": 1.02, "RPBE": 1.04}, "vacancy's_formation_energy_with_no_guest_eV": {"r²SCAN": 1.67, "PBEsol": 1.92, "RPBE": 1.61}, "log10_of_the_hop's_rate_per_s": {"100 °C": {"r²SCAN": -1.7, "PBEsol": 0.1, "RPBE": 0.0, "spread": 1.8}, "400 °C": {"r²SCAN": 5.1, "PBEsol": 6.0, "RPBE": 6.0, "spread": 0.9}}, "in_r²SCAN": {"with_no_vacancy": {"distance_from_the_site_Å": 0.0, "neighbours": {"B": {"count": 3, "shortest_Å": 2.33, "mean_Å": 2.46}, "N": {"count": 1, "shortest_Å": 2.13, "mean_Å": 2.13}, "W": {"count": 11, "shortest_Å": 2.66, "mean_Å": 2.92}}, "charge_e": 0.61, "volume_Å³": 13.1, "moment_μB": 0.0}, "at_the_start": {"neighbours": {"B": {"count": 3, "shortest_Å": 2.34, "mean_Å": 2.48}, "N": {"count": 1, "shortest_Å": 2.09, "mean_Å": 2.09}, "W": {"count": 10, "shortest_Å": 2.66, "mean_Å": 2.95}}, "charge_e": 0.7, "volume_Å³": 14.4, "moment_μB": 0.0, "atoms_near": "N 1.66 -0.40 -1.21; B -2.31 -0.29 0.19; B 0.03 -2.50 0.22; B -0.56 2.51 0.35; W -1.41 1.06 1.99; W 0.47 2.19 -1.60; W 0.42 -1.63 -2.18; W -1.69 0.34 -2.26; W -1.45 -1.63 1.83; W 2.95 0.55 0.04; W -1.83 -2.17 -0.99; B 0.55 0.81 2.91; W 1.31 2.30 1.57; W -2.65 1.92 -0.37; W 2.38 -2.26 -0.41"}, "at_the_top": {"neighbours": {"B": {"count": 2, "shortest_Å": 2.28, "mean_Å": 2.4}, "N": {"count": 1, "shortest_Å": 2.1, "mean_Å": 2.1}, "W": {"count": 10, "shortest_Å": 2.64, "mean_Å": 3.07}}, "charge_e": 0.68, "volume_Å³": 15.8, "moment_μB": 0.0, "atoms_near": "N 0.94 0.15 -1.88; B -0.68 -2.12 -0.50; B -0.09 1.31 2.15; W 2.33 1.05 -0.65; W -2.22 -1.16 1.03; W 1.71 -1.80 -1.25; W -2.04 1.53 1.17; W 0.62 2.83 0.82; B -3.00 0.26 -0.55; W -0.27 -1.02 -2.91; W 2.68 -1.36 1.30; B -1.27 3.13 -0.42; W -2.49 -1.63 -1.69; W 0.78 -3.32 0.63; W -0.21 2.60 -2.29; N 2.40 0.02 2.64"}, "moving_most_across_the_top": "the guest", "at_the_end": {"neighbours": {"B": {"count": 2, "shortest_Å": 2.16, "mean_Å": 2.46}, "N": {"count": 1, "shortest_Å": 2.16, "mean_Å": 2.16}, "W": {"count": 10, "shortest_Å": 2.71, "mean_Å": 3.01}}, "charge_e": 0.64, "volume_Å³": 15.7, "moment_μB": 0.0}, "jump_Å": 2.43, "neighbours_left_behind": 8, "other_atoms_that_moved_over_1_Å": [], "band": [[0.0, 0.0], [0.4, 0.42], [1.1, 1.09], [1.9, 0.59], [2.2, 0.37], [2.4, -0.04], [2.2, 0.38], [2.4, -0.12]], "moved_with_spin": false, "rise_in_the_cell's_pressure_from_start_to_top_GPa": -0.21, "estimated_change_at_a_relaxed_volume_eV": {"barrier": -0.01}}}, {"hop": 3, "cell": 3, "between_sites_of": "W", "barrier_eV": {"r²SCAN": 0.71, "PBEsol": 0.7, "RPBE": 0.61}, "end_over_start_eV": {"r²SCAN": -0.04, "PBEsol": 0.0, "RPBE": -0.19}, "substitution_energy_eV": {"r²SCAN": -0.25, "PBEsol": -0.21, "RPBE": -0.23}, "binding_to_the_vacancy_eV": {"r²SCAN": 0.03, "PBEsol": 0.03, "RPBE": 0.03}, "activation_over_the_host's_own_atom_eV": {"r²SCAN": -0.09, "PBEsol": -0.07, "RPBE": -0.07}, "barrier_of_the_host's_own_atom_eV": {"r²SCAN": 0.77, "PBEsol": 0.74, "RPBE": 0.65}, "vacancy's_formation_energy_with_no_guest_eV": {"r²SCAN": 1.85, "PBEsol": 2.05, "RPBE": 1.83}, "log10_of_the_hop's_rate_per_s": {"100 °C": {"r²SCAN": 3.3, "PBEsol": 3.4, "RPBE": 4.7, "spread": 1.4}, "400 °C": {"r²SCAN": 7.8, "PBEsol": 7.9, "RPBE": 8.6, "spread": 0.8}}, "in_r²SCAN": {"with_no_vacancy": {"distance_from_the_site_Å": 0.0, "neighbours": {"B": {"count": 1, "shortest_Å": 2.6, "mean_Å": 2.6}, "N": {"count": 2, "shortest_Å": 2.15, "mean_Å": 2.16}, "W": {"count": 11, "shortest_Å": 2.7, "mean_Å": 2.97}}, "charge_e": 0.69, "volume_Å³": 14.3, "moment_μB": 0.0}, "at_the_start": {"neighbours": {"B": {"count": 1, "shortest_Å": 2.49, "mean_Å": 2.49}, "N": {"count": 2, "shortest_Å": 2.1, "mean_Å": 2.12}, "W": {"count": 11, "shortest_Å": 2.72, "mean_Å": 3.05}}, "charge_e": 0.75, "volume_Å³": 15.3, "moment_μB": 0.0, "atoms_near": "N 1.46 0.81 -1.28; N -0.91 1.85 -0.58; B 1.08 -1.96 -1.11; W -0.46 -2.65 0.39; W 1.96 -1.70 1.07; W 0.52 -0.49 -2.75; W 2.68 0.92 0.49; W 0.53 2.53 1.31; W -2.34 0.75 -1.73; W 0.12 2.07 -2.33; W -2.18 2.12 0.93; W -0.40 -1.56 2.84; W -2.81 -1.86 -0.59; W -0.60 1.03 3.21; N 3.40 -0.83 -0.10"}, "at_the_top": {"neighbours": {"N": {"count": 1, "shortest_Å": 2.13, "mean_Å": 2.13}, "W": {"count": 11, "shortest_Å": 2.59, "mean_Å": 3.04}}, "charge_e": 0.5, "volume_Å³": 16.4, "moment_μB": 0.0, "atoms_near": "N -0.13 1.83 -1.09; W 0.31 -2.55 -0.28; W -1.54 2.24 0.35; W 0.35 -1.51 2.31; W 0.09 1.10 2.65; W -1.55 0.76 -2.32; W 1.16 2.60 0.66; N 2.18 0.83 -1.96; W -2.14 -1.86 -1.18; W 2.66 -1.67 0.50; B 1.95 -2.09 -1.75; W 1.17 -0.57 -3.12; W 3.27 0.93 -0.17"}, "moving_most_across_the_top": "the guest", "at_the_end": {"neighbours": {"B": {"count": 2, "shortest_Å": 2.46, "mean_Å": 2.59}, "W": {"count": 10, "shortest_Å": 2.63, "mean_Å": 2.83}}, "charge_e": 0.3, "volume_Å³": 15.6, "moment_μB": 0.0}, "jump_Å": 2.58, "neighbours_left_behind": 8, "other_atoms_that_moved_over_1_Å": [], "band": [[0.0, 0.0], [0.3, 0.12], [0.6, 0.41], [0.9, 0.69], [1.5, 0.47], [1.9, 0.29], [2.3, 0.22], [2.6, -0.12]], "moved_with_spin": false, "rise_in_the_cell's_pressure_from_start_to_top_GPa": 0.05, "estimated_change_at_a_relaxed_volume_eV": {"barrier": 0.0}}}, {"hop": 4, "cell": 3, "between_sites_of": "W", "barrier_eV": {"r²SCAN": 0.44, "PBEsol": 0.37, "RPBE": 0.43}, "end_over_start_eV": {"r²SCAN": -0.16, "PBEsol": -0.19, "RPBE": -0.11}, "substitution_energy_eV": {"r²SCAN": -0.18, "PBEsol": -0.18, "RPBE": -0.18}, "binding_to_the_vacancy_eV": {"r²SCAN": -0.02, "PBEsol": -0.03, "RPBE": -0.03}, "activation_over_the_host's_own_atom_eV": {"r²SCAN": -0.12, "PBEsol": -0.09, "RPBE": -0.09}, "barrier_of_the_host's_own_atom_eV": {"r²SCAN": 0.58, "PBEsol": 0.49, "RPBE": 0.55}, "vacancy's_formation_energy_with_no_guest_eV": {"r²SCAN": 2.36, "PBEsol": 2.52, "RPBE": 2.25}, "log10_of_the_hop's_rate_per_s": {"100 °C": {"r²SCAN": 6.9, "PBEsol": 7.9, "RPBE": 7.1, "spread": 1.0}, "400 °C": {"r²SCAN": 9.8, "PBEsol": 10.4, "RPBE": 10.0, "spread": 0.6}}, "in_r²SCAN": {"with_no_vacancy": {"distance_from_the_site_Å": 0.0, "neighbours": {"B": {"count": 4, "shortest_Å": 2.15, "mean_Å": 2.21}, "W": {"count": 9, "shortest_Å": 2.63, "mean_Å": 2.92}}, "charge_e": 0.5, "volume_Å³": 13.1, "moment_μB": 0.0}, "at_the_start": {"neighbours": {"B": {"count": 5, "shortest_Å": 2.22, "mean_Å": 2.34}, "W": {"count": 8, "shortest_Å": 2.68, "mean_Å": 2.99}}, "charge_e": 0.61, "volume_Å³": 14.1, "moment_μB": 0.0, "atoms_near": "B 1.87 -0.07 1.18; B -2.06 -0.41 -0.74; B -0.29 0.69 2.11; B -0.05 -2.34 0.54; B 0.53 2.47 -0.62; W 0.41 -1.08 -2.41; W 2.27 1.07 -1.10; W -1.83 -1.23 1.69; W 2.17 -1.96 -0.21; W -1.17 2.65 0.82; W 1.67 2.39 1.30; W 0.81 -1.72 2.66; W -1.82 -2.69 -0.75"}, "at_the_top": {"neighbours": {"B": {"count": 4, "shortest_Å": 2.18, "mean_Å": 2.38}, "W": {"count": 8, "shortest_Å": 2.64, "mean_Å": 3.02}}, "charge_e": 0.61, "volume_Å³": 15.0, "moment_μB": 0.0, "atoms_near": "B -1.85 -1.14 -0.21; B 0.83 2.17 0.04; B 0.13 -0.07 2.46; B 1.83 -0.74 1.64; W 0.61 -1.82 -1.81; W 2.53 0.48 -0.57; W -1.04 2.07 1.38; W -1.49 -1.73 2.00; W 1.85 1.61 1.86; W -3.06 0.81 -0.35; B 0.06 -3.12 1.10; W -0.77 3.07 -1.10; N -2.80 1.10 1.65; W 2.35 -2.64 0.35"}, "moving_most_across_the_top": "the guest", "at_the_end": {"neighbours": {"B": {"count": 2, "shortest_Å": 2.29, "mean_Å": 2.31}, "W": {"count": 10, "shortest_Å": 2.65, "mean_Å": 2.88}}, "charge_e": 0.38, "volume_Å³": 14.7, "moment_μB": 0.0}, "jump_Å": 2.31, "neighbours_left_behind": 8, "other_atoms_that_moved_over_1_Å": [], "band": [[0.0, 0.0], [0.2, 0.13], [0.6, 0.41], [0.9], [1.3, 0.44], [1.9, -0.02], [2.2, -0.31], [2.3, -0.24], [2.3, -0.17]], "band's_warnings": ["neb_end_point"], "moved_with_spin": false, "rise_in_the_cell's_pressure_from_start_to_top_GPa": -0.35, "estimated_change_at_a_relaxed_volume_eV": {"barrier": -0.02}}}], "run_times": ["r²SCAN relaxations and elastic bands in our DFT code, for a hop into a vacancy, 8 runs (109 atoms): 33 to 41 s each on one H200.", "searches for lower electronic states, and single points in r²SCAN, PBEsol and RPBE, in our DFT code, 14 runs (109 to 110 atoms): 32 to 107 s each on one H200.", "a search for paths on the learned potential PET-MAD-S 1.6, 4 runs (109 atoms): 306 to 775 s each on 4 vCPUs (AMD EPYC, Intel Xeon).", "r²SCAN relaxations in our DFT code, of a guest on the host's site, 4 runs (110 atoms): 133 to 200 s each on 8 vCPUs (AMD EPYC).", "searches for lower electronic states, and single points in r²SCAN, PBEsol and RPBE, in our DFT code (110 atoms): 814 s on 16 vCPUs (AMD EPYC).", "r²SCAN relaxation of an element's crystal in our DFT code, 2 runs (1 atoms): 9 s each on 8 vCPUs (AMD EPYC).", "PBEsol relaxation of an element's crystal in our DFT code, 2 runs (1 atoms): 7 s each on 8 vCPUs (AMD EPYC).", "RPBE relaxation of an element's crystal in our DFT code, 2 runs (1 atoms): 6 to 8 s each on 8 vCPUs (AMD EPYC)."]}